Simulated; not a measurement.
{"formula": "Rb3LuF6", "space_group": "C2/m", "property": "refractive index and optical absorption", "method": {"name": "r²SCAN by independent particles, moved to HSE06's gap, without excitons, local fields, phonons or spin–orbit coupling", "program": "dft", "known_error": "In our tests on 54 crystals with direct gaps over 1.2 eV, it missed the refractive index measured below the gap by 3% on average, while Abbe numbers were about a quarter too high, and absorption near the edge was often only half the measured."}, "notes": ["r²SCAN puts lutetium's filled 4f level too high, so it may form the valence top here or mix into it, where a real crystal's doesn't.", "The onsets rest on HSE06's gap, which is too narrow in such halides, and leave out excitons, which lower a real edge and so take back part of that error. In our tests on five, that gap lay from 1.5 eV under the measured edge of absorption to 0.3 above it.", "The remaining notes are on the crystal's structure and ground state.", "r²SCAN puts Lu's filled 4f levels above fluorine's 2p band, so a fluoride's gap can be too narrow in r²SCAN. In our tests two Lu fluorides' gaps lay 1.2 to 1.3 eV under those with Y in place of Lu, against 0.2 to 0.3 in HSE06.", "The gap of a halide in r²SCAN is typically 25 to 35% too narrow, by our tests."], "caution": "Some of these results are doubtful; see the notes after them.", "values": {"refractive_index_at_long_wavelengths": 1.41, "electronic_permittivity": 1.99, "refractive_index_at_589_nm": 1.41, "birefringence_at_long_wavelengths": 0.002, "birefringence_at_589_nm": 0.002, "abbe_number": 110, "onset_of_direct_absorption_at_1_per_μm_eV": 8.24, "onset_above_band_gap_eV": 0.21, "onset_of_direct_absorption_at_10_per_μm_eV": 10.34, "direct_absorption_at_589_nm_per_μm": 0, "efficiency_of_an_ideal_solar_cell_0.5_μm_thick_by_direct_absorption_percent": 0.0}, "structure": {"cell": {"a": 11.231, "b": 6.548, "c": 6.708, "beta": 123.7}, "sites": [["Rb", "2a", 0, 0, 0], ["Rb", "4i", 0.244, 0, 0.7274], ["Lu", "2d", 0, 0.5, 0.5], ["F", "4i", 0.2892, 0, 0.1803], ["F", "8j", 0.0646, 0.2717, 0.3519]], "relaxed_in": "r²SCAN", "starting_structure": "a calculated one from the Alexandria database"}, "ground_state": {"method": "r²SCAN", "program": "dft", "energy_above_hull_meV_per_atom": 9, "magnetic_order": "none"}, "notes_on_the_results": {"notes": ["Every transition is moved up by 2.22 eV, which makes the least direct gap 8.04 eV, as in HSE06. That is also its band gap, to within 0.02 eV.", "The transition across r²SCAN's least direct gap, at Γ, is weak: its Kane energy 2|p|²/m is 0.63 eV, as a mean over polarisations. That is summed over the 3 transitions within about 0.03 eV of the lowest. The first transition at that point whose mean Kane energy is 1 eV or more lies 1.69 eV higher.", "Some polarisation reaches 1 per μm at 8.21 eV, and at 8.29 eV all of them do, a spread of 0.08 eV. The first polarisation lies nearly perpendicular to the bc plane and the last along b, 90° apart.", "Up to 15 eV, the mean ε₂, smoothed by 0.1 eV, has peaks of 1.6 at 11.3 eV and 2.8 at 12.8 eV.", "Spin–orbit coupling, which is left out, narrows the least direct gap by 0.19 eV, and may move the onsets by as much.", "The remaining notes are on the crystal's structure and ground state.", "The crystal lies 9 meV per atom above another structure of this formula, one built by analogy with a form of Rb₃LuCl₆, in space group C2/c."]}, "run_times": {"this_property": ["HSE06 single point with band energies (10 atoms, 3×3×3 k-mesh, bands at 6 k-points): 24 s on 16 vCPUs (Intel Xeon).", "r²SCAN single point with independent-particle optics (10 atoms, 96 k-points, 48-point k-mesh for the optics, 95 bands, k·p interpolation between the k-points): 80 s on 4 vCPUs (Intel Xeon).", "r²SCAN single point with independent-particle optics (10 atoms, 96 k-points, 1 k-point for the optics, 31 empty bands): 28 s on 4 vCPUs (Intel Xeon).", "Together these used 14 vCPU-minutes."]}}